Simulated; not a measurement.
{"formula": "TeO2", "space_group": "Ima2", "property": "spontaneous polarisation and its reversal", "method": {"name": "r²SCAN, by the Berry phase along a path from a relaxed non-polar structure, at 0 K", "program": "The DFT code, with our own scripts for that structure, the path, the branch and the barrier", "known_error": "No measurement tests this route's polarisation, but those of 22 ferroelectric phases were typically 28% from the measured ones in our tests."}, "notes": ["The polarisation by this route is the change from the reference, a non-polar structure halfway to the reversed crystal, on the one branch that the Berry phase follows over 7 points of a path from there to the crystal, which are interpolated and not relaxed. It is the charge that this route carries, and one that moves other atoms, or turns whole molecules, can give another size or the opposite sign.", "The reference was relaxed with its symmetry held, and is given with its own axes, origin and order of sites.", "The shifts of the crystal's sites run from the reference to the crystal, and are measured from the mean of the O atoms.", "The reference is the top of the path. Another route could be easier.", "Of five far references that were found, DFT was given only the one that a learned potential, PET-OMat, chose after relaxing each itself. No value here is the potential's.", "The values leave out spin–orbit coupling.", "The remaining notes are on the crystal's structure and ground state.", "The gap in r²SCAN is typically 20 to 30% too narrow, by our tests.", "With spin–orbit coupling a gap in r²SCAN is usually too narrow, so it needn't be nearer the real one than the gap without."], "caution": "Some of these results are doubtful; see the notes after them.", "structure": {"cell": {"a": 6.885, "b": 13.096, "c": 4.502}, "sites": [["Te", "4b", 0.25, 0.127, 0], ["Te", "4b", 0.25, 0.6437, 0.2071], ["O", "4b", 0.25, 0.5146, 0.517], ["O", "4b", 0.25, 0.7048, 0.5908], ["O", "8c", 0.0556, 0.148, 0.7104]], "relaxed_in": "r²SCAN", "starting_structure": "a calculated one from the Alexandria database"}, "values": {"spontaneous_polarisation_μC_per_cm2": null, "switching_barrier_upper_bound_meV_per_atom": 198, "polar_well_depth_upper_bound_meV_per_atom": 79.9, "ideal_switching_field_upper_bound_MV_per_cm": null, "polarisation_by_this_route_μC_per_cm2": 26.5, "its_components_along_the_axes_μC_per_cm2": {"c": -26.5}, "quanta_between_branches_μC_per_cm2": {"c": 35.5}, "shifts_along_the_polarisation_Å": {"Te1": 0.59, "Te2": -0.34, "O1": 0.52, "O2": 0.19, "O3": -0.35}, "reference_band_gap_eV": 0.93, "reference_energy_above_the_crystal_meV_per_atom": 198, "reference_structure": {"space_group": "Imma", "cell": {"a": 3.701, "b": 6.848, "c": 13.473}, "sites": [["Te", "4e", 0, 0.25, 0.1354], ["Te", "4e", 0, 0.25, 0.6367], ["O", "4e", 0, 0.25, 0.2992], ["O", "4e", 0, 0.25, 0.502], ["O", "8h", 0, 0.0584, 0.8574]]}}, "ground_state": {"method": "r²SCAN", "program": "dft", "energy_above_hull_meV_per_atom": 35, "magnetic_order": "none"}, "notes_on_the_results": {"notes": ["The polarisation is given as this route's and not as the crystal's, since the route breaks covalent bonds of O, and so doesn't show that a field could reverse the crystal.", "No switching field is given, since that needs a clear barrier, and a polarisation that is sizeable and grows steadily all along the path.", "The path has a gap at every point that was calculated.", "The search went on to far references, which take a large shear, or a shift of over 1.2 Å for some atom or 0.56 Å as a root mean square. Their paths' values are printed only for comparison, since a real crystal may well not switch by so long a route.", "A far one, in space group I222, lies 79.9 meV per atom above the crystal, which is lower than any near one, and so sets the depth of the polar well. Its unrelaxed path's barrier is 79.9 meV per atom, and it carries 26.5 μC/cm².", "The remaining notes are on the crystal's structure and ground state.", "The crystal lies 35 meV per atom above another structure of this formula, a measured one (COD 1520934) in space group P2_12_12_1.", "Another structure of this formula, a measured one (COD 1530871) in space group P4_32_12, lies 34 meV per atom below the crystal."]}, "run_times": {"this_property": ["r²SCAN relaxation, 3 runs (12 atoms, 48 k-points): from 7 s (2 steps) to 25 s (11 steps) on 4 vCPUs (AMD EPYC), summing to 47 s.", "r²SCAN relaxation (12 atoms, 240 k-points, 2 steps): 6 s on 16 vCPUs (AMD EPYC).", "r²SCAN single point with band energies (12 atoms, 135 k-points, bands at 137 k-points): 8 s on 16 vCPUs (AMD EPYC).", "r²SCAN single point with band energies, 5 runs (12 atoms): from 9 s (135 k-points, bands at 15 k-points) to 19 s (48 k-points, bands at 64 k-points) on 4 vCPUs (AMD EPYC), summing to 63 s.", "r²SCAN single point with Berry-phase polarisation, 17 runs (12 atoms): from 43 s (6×6×6 k-mesh) to 72 s (256 k-points) on 4 vCPUs (AMD EPYC), summing to 16 min.", "The learned potential PET-OMat, screening of polarisation-switching paths (12 atoms, 5 paths): 22 s on 4 vCPUs (Intel Xeon).", "r²SCAN single point (12 atoms, 192 k-points): 15 s on 4 vCPUs (AMD EPYC).", "Together these used 77 vCPU-minutes."]}}